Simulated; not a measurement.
{"material": "amorphous Zr₅₇Ba₃₃Ti₁₀ oxide", "nominal_atomic_percent": {"Ba": 12.36, "O": 62.55, "Ti": 3.75, "Zr": 21.35}, "how_its_cells_were_made": "The learned potential PET-MAD-S 1.6 cooled 6 melts of about 100 atoms (starting temperature 3900 to 4400 K) at 86 to 98 K/ps, with its pressure corrected to DFT's, to 45% of their starting temperature, and then to 300 K in a few ps. VASP, in r²SCAN+rVV10 without spin, then relaxed each glass's atoms and volume at 0 K. Springs kept the hot anions from pairing. So fast a quench leaves more disorder than a real glass has, and the composition may really crystallise or unmix.", "cell": "Number 2 of 6. One cell's values scatter about the glass's.", "atoms_in_the_cell": {"Ba": 12, "O": 62, "Ti": 4, "Zr": 21}, "structure": {"method": "A learned potential's quench, last relaxed in r²SCAN+rVV10 by our DFT code.", "cubic_cell_side_angstrom": 11.512, "positions_angstrom": {"Ba": [[5.87, 6.62, 2.32], [1.21, 11.43, 5.42], [0.71, 2.58, 10.14], [8.38, 4.2, 0.9], [5.03, 11.3, 11.07], [10.08, 4.85, 7.98], [1.81, 4.32, 5.46], [8.12, 2.21, 4.88], [7.14, 2.56, 9.42], [1.55, 6.44, 1.88], [4.49, 1.32, 4.46], [1.41, 10.08, 10.37]], "O": [[8.41, 6.99, 0.5], [5.91, 7.36, 7.48], [2.65, 0.7, 9.8], [8.08, 4.77, 9.81], [10.71, 6.11, 4.74], [3.01, 10.03, 4.18], [11.14, 2.25, 0.82], [7.81, 5.36, 6.78], [6.6, 9.84, 9.63], [2.59, 3.15, 7.7], [8.49, 7.42, 9.23], [11.05, 0.13, 9.39], [4.48, 7.9, 5.49], [7.78, 1.15, 2.42], [6.52, 6.51, 4.87], [3.91, 5.91, 0.55], [10.04, 0.37, 5.69], [2.3, 4.77, 9.99], [2.55, 2.93, 1.07], [3.31, 0.62, 6.61], [1.61, 6.93, 4.61], [8.66, 4.95, 3.65], [7.82, 1.07, 7.3], [0.85, 6.18, 7.43], [10.76, 10.91, 0.56], [9.3, 9.26, 10.62], [4.72, 8.85, 0.59], [8.83, 10.79, 8.75], [9.42, 10.6, 2.92], [6.0, 6.98, 10.38], [1.97, 9.93, 1.57], [1.99, 7.59, 10.94], [5.75, 4.56, 8.07], [3.52, 7.73, 2.95], [11.33, 9.23, 4.22], [3.99, 5.28, 6.4], [11.19, 5.71, 10.61], [5.81, 3.75, 0.79], [3.41, 6.72, 8.77], [8.07, 9.4, 6.77], [10.04, 2.46, 8.48], [0.22, 0.46, 2.77], [2.18, 8.61, 6.54], [0.59, 4.29, 3.03], [2.17, 2.09, 4.02], [7.27, 9.86, 0.91], [11.17, 8.16, 1.19], [8.4, 8.25, 4.47], [9.81, 7.25, 6.79], [5.86, 9.07, 3.39], [3.83, 9.21, 9.39], [5.4, 9.92, 6.75], [5.87, 3.63, 5.21], [11.26, 8.07, 9.32], [4.4, 3.13, 9.76], [10.51, 3.56, 5.56], [10.87, 9.55, 6.75], [8.78, 1.01, 11.3], [7.39, 10.77, 4.73], [5.49, 0.68, 8.67], [9.99, 2.66, 3.04], [5.08, 11.34, 2.29]], "Ti": [[2.92, 8.23, 4.72], [10.42, 4.29, 3.97], [9.7, 11.16, 10.57], [5.83, 5.14, 6.1]], "Zr": [[7.33, 8.54, 10.97], [0.24, 7.6, 6.01], [9.8, 0.75, 7.67], [4.11, 8.36, 7.55], [0.02, 9.93, 2.28], [10.18, 7.41, 11.16], [7.1, 10.76, 2.68], [4.01, 7.58, 10.73], [8.66, 6.39, 5.17], [9.79, 1.0, 1.81], [9.44, 10.02, 4.99], [3.86, 9.66, 2.36], [7.0, 6.1, 8.78], [1.05, 2.4, 2.38], [9.59, 8.82, 8.21], [6.43, 8.72, 5.33], [3.63, 1.43, 8.31], [4.01, 3.94, 0.1], [6.83, 10.82, 7.88], [3.71, 4.65, 8.37], [1.24, 6.47, 9.46]]}}, "density": {"method": "The volume that VASP's r²SCAN+rVV10 gave after the learned potential's quench.", "known_error": "It was 4% from the measured density (root mean square) in 45 oxide glasses and dense films.", "g_per_cm3": 5.17}, "thermal_conductivity": {"method": "Calculated by the harmonic theory of Allen and Feldman, in r²SCAN+rVV10 without spin, by our plane-wave PAW DFT code. That relaxed the cell's atoms again at its volume, to 0.003 eV/Å, and found its force constants by perturbation theory, at 500 eV and Γ. They were interpolated to 4×4×4 wavevectors, with the long-ranged forces of the Born charges. A mode's diffusivity sums its couplings to the others by the heat flux, and we gave that sum's delta function a Gaussian's standard deviation of 1 meV, which is four spacings of the lower half of the modes. The modes have Bose–Einstein statistics, and the structure is frozen at every temperature. Anharmonicity, the long free paths of sound waves, any electrons' heat and a film's interfaces are left out.", "known_error": "It usually reads low, and it failed its check on films. For about 55 bulk oxide glasses at room temperature, it gave a median 0.8 of the measured value, and 0.65 to 1.1 for eight in ten. About a quarter of those were measured as diffusivities, which we multiplied by our own heat capacities. For 19 oxide and nitride films the median was 0.8 too, but that range was 0.5 to 1.6, and it predicted the changes between one laboratory's films no better than assuming none. In–Zn and In–Ga–Zn oxides read 0.45 to 0.75, and no oxide of Hf or Zr could be checked. Other temperatures are nearly unchecked, and the cold values can be much lower still, as Si₃N₄'s was at 100 K.", "cautions": ["Some of these results are doubtful; see the notes after them."], "at_300_k_w_per_m_k": 0.701, "along_x_y_and_z_at_300_k_w_per_m_k": [0.791, 0.617, 0.693], "by_temperature_w_per_m_k": {"100 K": 0.37, "150 K": 0.499, "200 K": 0.591, "250 K": 0.655, "300 K": 0.701, "400 K": 0.756, "500 K": 0.786, "600 K": 0.804}, "notes_on_the_results": {"cautions": ["In this cell, some interpolated modes away from Γ are imaginary, and are left out."]}}, "dielectric_response": {"method": "Perturbation theory in r²SCAN+rVV10 by our DFT code, on a shifted 2×2×2 mesh, with the ions' part from the harmonic modes at Γ. One soft mode can dominate that part in a cell.", "known_error": "These weren't themselves checked against measurements. In 356 oxide cells both constants were a median 2% above those of a method in VASP, whose static constant erred by about 25% against measured oxides. That one was 1.6 to 1.8 times too high for five of nine films with much La or Zr, and only 0.4 to 0.6 of the four highest measured constants, those of Nb₂O₅, SrTa₂O₆, LaLuO₃ and a bismuth borate.", "electronic_dielectric_constant": 4.05, "static_dielectric_constant": 20.9, "mean_born_charges_e": {"Ba": 2.81, "O": -2.46, "Ti": 4.19, "Zr": 4.85}}, "run_times": ["r²SCAN+rVV10 relaxation, perturbation theory with a field and Allen–Feldman sums in our DFT code (99 atoms): 643 s on 16 vCPUs (AMD EPYC)."]}